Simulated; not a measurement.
{"formula": "Y6CrSi2S14", "space_group": "P1", "property": "phonon spectrum", "method": {"name": "harmonic phonons by finite displacements in r²SCAN", "program": "The DFT code for the forces and phonopy 4.13 for the interpolation, with our own scripts for the force constants and sums", "known_error": "In our tests of r²SCAN on magnetic insulators, mostly with a U, the highest optical frequency at Γ, without any longitudinal shift, was typically 1% from the measured one and at worst 35% (17 crystals), and the entropy, which lacks the spins' part, up to 22% too low (4)."}, "notes": ["The force constants are from frozen waves at 8 distinct wavevectors, on a superlattice that is at least 11 Å across.", "The LO–TO splitting is from Born charges and ε∞ found by perturbation theory with PBEsol+U, on the crystal as relaxed in PBEsol+U, with a U of 2.8 eV on Cr, so the longitudinal modes and the highest frequency are less sure than the rest.", "The optical frequencies at Γ are without the shift of the longitudinal modes.", "The sums over the modes are given whether or not the crystal survives to each temperature, and leave out anharmonicity, thermal expansion and the spins' part.", "An instability between the calculated wavevectors could be missed, as could a weak one to a uniform strain.", "The Debye temperature is that of a Debye spectrum with the same mean frequency, and can lie far from the usual one, which rests on the sound waves.", "The dispersion's lines are in the reciprocal axes of the conventional cell, and run from Γ up to the wave that doubles the primitive cell. A point with * is interpolated, which is least sure for the lowest branches, and can make a real mode imaginary. At ζ = 0 the longitudinal modes have their shift for that direction.", "Wavevectors q are in the reciprocal axes of the conventional cell.", "The remaining notes are on the crystal's structure and ground state.", "r²SCAN can choose the wrong magnetic order, or give one to a crystal that really has none."], "caution": "The crystal's structure or ground state is in some doubt; see the notes after the results.", "values": {"has_imaginary_modes": false, "highest_frequency_cm-1": 577, "optical_frequencies_at_gamma_cm-1": [62, 90, 94, 97, 99, 102, 103, 105, 110, 117, 124, 130, 132, 135, 142, 144, 152, 154, 158, 160, 162, 164, 168, 176, 177, 184, 187, 190, 194, 197, 198, 201, 206, 209, 213, 222, 228, 231, 235, 236, 239, 243, 249, 253, 267, 274, 276, 282, 285, 286, 288, 294, 302, 308, 313, 313, 315, 319, 401, 403, 501, 506, 521, 525, 559, 565], "highest_longitudinal_frequency_at_gamma_cm-1": 574, "frequencies_at_zone_boundary_cm-1": {"q = (0, 1/2, 0)": [52, 56, 61, 66, 86, 92, 93, 97, 101, 106, 110, 112, 114, 117, 122, 130, 131, 133, 143, 145, 153, 156, 160, 164, 166, 170, 175, 179, 184, 189, 191, 197, 197, 202, 202, 203, 216, 220, 223, 227, 232, 234, 236, 239, 241, 250, 257, 269, 273, 280, 283, 287, 290, 296, 300, 304, 313, 313, 317, 318, 331, 401, 402, 503, 516, 524, 527, 560, 563], "q = (0, 0, 1/2)": [52, 55, 61, 65, 85, 92, 95, 97, 102, 105, 108, 110, 115, 116, 121, 123, 129, 131, 146, 151, 155, 160, 162, 164, 166, 170, 176, 180, 184, 186, 193, 196, 199, 202, 203, 210, 212, 218, 222, 225, 231, 234, 235, 240, 241, 250, 258, 268, 274, 277, 284, 285, 290, 298, 302, 305, 308, 315, 317, 320, 325, 401, 402, 507, 514, 524, 526, 560, 563], "q = (0, 1/2, 1/2)": [55, 56, 61, 66, 84, 90, 92, 96, 102, 105, 110, 111, 116, 118, 121, 126, 129, 139, 145, 147, 152, 155, 156, 162, 165, 172, 177, 182, 187, 192, 194, 195, 198, 200, 203, 205, 214, 217, 225, 225, 231, 234, 236, 239, 240, 250, 256, 266, 274, 276, 286, 290, 292, 296, 300, 304, 308, 314, 318, 321, 331, 401, 402, 502, 518, 523, 528, 560, 563], "q = (1/2, 0, 1/2)": [62, 70, 77, 80, 85, 90, 92, 97, 102, 106, 108, 113, 116, 120, 130, 133, 135, 138, 141, 147, 151, 154, 156, 161, 167, 176, 181, 182, 187, 190, 193, 194, 197, 200, 207, 211, 213, 218, 223, 229, 235, 243, 246, 247, 248, 254, 262, 268, 270, 275, 282, 283, 286, 293, 296, 303, 306, 308, 312, 322, 325, 408, 408, 510, 515, 517, 518, 573, 575], "q = (1/2, 0, 0)": [63, 70, 75, 83, 85, 90, 93, 96, 98, 101, 103, 109, 120, 122, 130, 131, 138, 140, 142, 149, 151, 151, 156, 158, 162, 179, 181, 185, 188, 190, 193, 196, 198, 200, 204, 207, 214, 217, 223, 225, 229, 247, 248, 250, 254, 254, 264, 268, 271, 279, 282, 285, 288, 293, 296, 301, 304, 307, 311, 321, 322, 407, 408, 509, 514, 517, 518, 575, 577], "q = (1/2, 1/2, 0)": [65, 69, 76, 83, 86, 88, 92, 97, 98, 106, 109, 113, 118, 123, 126, 135, 139, 140, 142, 147, 150, 155, 157, 159, 169, 172, 176, 179, 186, 190, 192, 193, 199, 204, 205, 210, 215, 221, 223, 228, 235, 244, 245, 246, 249, 254, 261, 266, 269, 275, 284, 285, 290, 292, 296, 301, 305, 309, 312, 323, 325, 408, 408, 509, 515, 518, 518, 573, 575], "q = (1/2, 1/2, 1/2)": [66, 69, 76, 81, 85, 88, 93, 97, 103, 104, 106, 110, 117, 123, 126, 134, 137, 141, 145, 147, 149, 153, 156, 160, 167, 172, 175, 182, 186, 190, 192, 195, 198, 199, 207, 214, 218, 220, 223, 226, 234, 244, 245, 247, 249, 252, 261, 268, 272, 278, 282, 286, 287, 294, 295, 300, 305, 307, 313, 324, 325, 408, 408, 510, 514, 518, 518, 573, 575]}, "dispersion_cm-1": {"(ζ, 0, 0)": {"ζ = 0": [0, 0, 0, 65, 90, 94, 97, 99, 103, 104, 106, 110, 118, 128, 132, 133, 136, 142, 144, 152, 154, 158, 162, 164, 165, 175, 176, 184, 187, 188, 194, 195, 197, 199, 206, 207, 213, 218, 222, 230, 231, 236, 237, 239, 244, 249, 255, 267, 276, 278, 282, 285, 287, 288, 294, 308, 312, 313, 314, 319, 320, 401, 403, 501, 506, 521, 525, 564, 574], "ζ = 1/4*": [47, 50, 70, 79, 81, 84, 88, 93, 99, 103, 106, 113, 117, 123, 131, 134, 137, 144, 147, 153, 157, 157, 159, 161, 165, 176, 178, 183, 186, 187, 192, 196, 196, 198, 202, 205, 213, 218, 220, 226, 234, 241, 243, 244, 250, 252, 259, 267, 274, 280, 282, 285, 289, 290, 298, 304, 306, 311, 313, 318, 321, 404, 407, 504, 510, 519, 523, 569, 576], "ζ = 1/2": [63, 70, 75, 83, 85, 90, 93, 96, 98, 101, 103, 109, 120, 122, 130, 131, 138, 140, 142, 149, 151, 151, 156, 158, 162, 179, 181, 185, 188, 190, 193, 196, 198, 200, 204, 207, 214, 217, 223, 225, 229, 247, 248, 250, 254, 254, 264, 268, 271, 279, 282, 285, 288, 293, 296, 301, 304, 307, 311, 321, 322, 407, 408, 509, 514, 517, 518, 575, 577]}, "(0, ζ, 0)": {"ζ = 0": [0, 0, 0, 62, 91, 94, 97, 99, 103, 103, 105, 110, 117, 124, 131, 133, 136, 142, 145, 152, 155, 159, 160, 164, 166, 170, 176, 178, 185, 189, 194, 195, 198, 199, 201, 206, 210, 214, 223, 228, 232, 235, 237, 239, 244, 249, 253, 274, 276, 280, 283, 286, 287, 288, 302, 308, 311, 313, 313, 315, 329, 401, 403, 502, 519, 521, 526, 559, 565], "ζ = 1/4*": [31, 33, 53, 64, 86, 90, 96, 97, 99, 105, 109, 111, 115, 123, 128, 129, 134, 142, 145, 149, 153, 156, 160, 163, 166, 170, 177, 178, 185, 189, 192, 195, 196, 200, 203, 206, 210, 216, 224, 227, 232, 234, 236, 238, 243, 250, 255, 272, 275, 280, 283, 286, 289, 292, 301, 306, 312, 313, 314, 317, 331, 401, 402, 503, 517, 523, 526, 560, 564], "ζ = 1/2": [52, 56, 61, 66, 86, 92, 93, 97, 101, 106, 110, 112, 114, 117, 122, 130, 131, 133, 143, 145, 153, 156, 160, 164, 166, 170, 175, 179, 184, 189, 191, 197, 197, 202, 202, 203, 216, 220, 223, 227, 232, 234, 236, 239, 241, 250, 257, 269, 273, 280, 283, 287, 290, 296, 300, 304, 313, 313, 317, 318, 331, 401, 402, 503, 516, 524, 527, 560, 563]}, "(0, 0, ζ)": {"ζ = 0": [0, 0, 0, 62, 91, 94, 98, 99, 102, 103, 105, 110, 117, 124, 130, 132, 135, 143, 144, 152, 157, 159, 161, 162, 166, 168, 176, 178, 185, 188, 194, 194, 198, 201, 206, 207, 213, 215, 223, 228, 231, 235, 237, 239, 243, 249, 253, 267, 276, 277, 284, 285, 288, 293, 302, 308, 312, 313, 313, 319, 323, 401, 403, 506, 515, 522, 525, 559, 565], "ζ = 1/4*": [30, 33, 53, 63, 85, 90, 95, 97, 101, 104, 107, 110, 117, 123, 127, 129, 132, 140, 146, 149, 154, 160, 161, 164, 165, 169, 176, 180, 185, 188, 191, 196, 198, 201, 205, 208, 213, 216, 223, 227, 231, 235, 236, 239, 242, 249, 255, 267, 274, 278, 284, 285, 290, 294, 302, 307, 310, 314, 316, 320, 324, 401, 402, 506, 514, 523, 526, 560, 564], "ζ = 1/2": [52, 55, 61, 65, 85, 92, 95, 97, 102, 105, 108, 110, 115, 116, 121, 123, 129, 131, 146, 151, 155, 160, 162, 164, 166, 170, 176, 180, 184, 186, 193, 196, 199, 202, 203, 210, 212, 218, 222, 225, 231, 234, 235, 240, 241, 250, 258, 268, 274, 277, 284, 285, 290, 298, 302, 305, 308, 315, 317, 320, 325, 401, 402, 507, 514, 524, 526, 560, 563]}}, "density_of_states": {"bin_width_cm-1": 40, "percent_of_modes": [0, 5, 13, 14, 16, 13, 11, 13, 3, 0, 3, 0, 4, 2, 3]}, "mean_frequency_cm-1": 228, "mean_frequency_by_element_cm-1": {"Y": 136, "Cr": 177, "Si": 398, "S": 248}, "debye_temperature_of_the_mean_frequency_K": 438, "widest_gap_cm-1": 93, "branch_groups": [{"branches": 61, "range_cm-1": [0, 332], "kinetic_energy_percent": {"S": 62, "Y": 29}}, {"branches": 2, "range_cm-1": [401, 408], "kinetic_energy_percent": {"S": 99}}, {"branches": 4, "range_cm-1": [501, 528], "kinetic_energy_percent": {"Si": 60, "S": 39}}, {"branches": 2, "range_cm-1": [559, 577], "kinetic_energy_percent": {"Si": 62, "S": 37}}], "zero_point_energy_meV_per_atom": 42.5, "vibrational_free_energy_meV_per_atom": {"50 K": 42, "100 K": 40, "200 K": 25, "298 K": 1, "600 K": -113, "1000 K": -323}, "vibrational_entropy_J_per_K_mol_atoms": {"50 K": 2.1, "100 K": 7.9, "200 K": 19.2, "298 K": 27.6, "600 K": 43.9, "1000 K": 56.4}, "isochoric_heat_capacity_J_per_K_mol_atoms": {"50 K": 4.8, "100 K": 12.5, "200 K": 19.6, "298 K": 22.2, "600 K": 24.2, "1000 K": 24.7}, "isochoric_specific_heat_at_298_K_J_per_g_K": 0.467, "mean_on_site_force_constant_N_per_m": {"Y": 115, "Cr": 114, "Si": 314, "S": 135}, "rms_displacement_along_one_axis_at_298_K_Å": {"Y": 0.089, "Cr": 0.096, "Si": 0.08, "S": 0.088}, "rms_displacement_along_one_axis_at_0_K_Å": {"Y": 0.041, "Cr": 0.048, "Si": 0.047, "S": 0.051}, "rms_displacement_by_axis_at_298_K_Å": {"Y": {"a": 0.096, "b": 0.085, "c": 0.086}, "Cr": {"a": 0.109, "b": 0.079, "c": 0.09}, "Si": {"a": 0.072, "b": 0.083, "c": 0.084}, "S": {"a": 0.09, "b": 0.087, "c": 0.088}}}, "structure": {"cell": {"a": 5.683, "b": 9.769, "c": 9.865, "alpha": 60.6, "beta": 89.62, "gamma": 89.98}, "sites": [["Y", "1a", 0, 0, 0], ["Y", "1a", 0.0005, 0.8987, 0.5878], ["Y", "1a", 0.0033, 0.482, 0.0967], ["Y", "1a", 0.5025, 0.3586, 0.8635], ["Y", "1a", 0.5047, 0.2547, 0.4543], ["Y", "1a", 0.506, 0.7696, 0.3579], ["Cr", "1a", 0.286, 0.1279, 0.2236], ["Si", "1a", 0.4123, 0.7951, 0.8936], ["Si", "1a", 0.9196, 0.4588, 0.5586], ["S", "1a", 0.0348, 0.2906, 0.9669], ["S", "1a", 0.0514, 0.2166, 0.3781], ["S", "1a", 0.0524, 0.8857, 0.3181], ["S", "1a", 0.2645, 0.0223, 0.7516], ["S", "1a", 0.2638, 0.7126, 0.1195], ["S", "1a", 0.2651, 0.6489, 0.8116], ["S", "1a", 0.2884, 0.4617, 0.5567], ["S", "1a", 0.5184, 0.3713, 0.1373], ["S", "1a", 0.5206, 0.0403, 0.0701], ["S", "1a", 0.5367, 0.9632, 0.4857], ["S", "1a", 0.7699, 0.2315, 0.701], ["S", "1a", 0.7703, 0.6071, 0.6378], ["S", "1a", 0.7733, 0.5415, 0.3327], ["S", "1a", 0.7815, 0.7922, 0.8972]], "relaxed_in": "r²SCAN", "starting_structure": "a calculated one from the Materials Project"}, "ground_state": {"method": "r²SCAN", "program": "dft", "energy_above_hull_meV_per_atom": 0, "magnetic_order": "antiferromagnetic"}, "notes_on_the_results": {"notes": ["The zone's boundary is listed only where a wave doubles the cell. The softest mode there has 61% of its kinetic energy on Y and 34% on S. Y moves furthest.", "The forces are those of its calculated antiferromagnetic order at 0 K.", "The remaining notes are on the crystal's structure and ground state.", "The crystal's relaxation began in space group P3 with 23 atoms in the primitive cell, and didn't keep that symmetry.", "Without a U, the gap in r²SCAN of a compound with moments on an open d shell can be several times too narrow."]}, "run_times": {"this_property": ["r²SCAN single point, 621 runs (spin-polarised): from 2.5 min (46 atoms, 96 k-points) to 21 min (92 atoms, 48 k-points) on 16 vCPUs, summing to 66 h.", "r²SCAN single point (92 atoms, 48 k-points, spin-polarised): 5.4 min on 32 vCPUs (AMD EPYC).", "PBEsol+U single point, 4 runs (46 atoms, spin-polarised): from 23 s (12 k-points) to 1.7 min (4×4×4 k-mesh) on 16 vCPUs (AMD EPYC), summing to 3.8 min.", "PBEsol+U search for the lowest filling of the orbitals (46 atoms, 4 k-points, spin-polarised, light settings): 85 s on 4 vCPUs (AMD EPYC).", "PBEsol+U relaxation (46 atoms, 3×3×3 k-mesh, spin-polarised, 7 steps): 1.9 min on 16 vCPUs (AMD EPYC).", "PBEsol+U single point with band energies, 3 runs (46 atoms, 48 k-points, spin-polarised): from 1.8 min (bands at 30 k-points) to 4.1 min (bands at 124 k-points) on 16 vCPUs (AMD EPYC), summing to 8.8 min.", "PBEsol+U DFPT permittivity and Born charges with their ground state (46 atoms, 36 k-points, further k-points of its own for the field's response, spin-polarised): 11 min on 16 vCPUs (AMD EPYC).", "phonopy, phonon spectrum and thermal properties from given force constants (23 atoms): 7 s on 4 vCPUs (AMD EPYC).", "phonopy, phonon density of states from given force constants (23 atoms): 5 s on 4 vCPUs (AMD EPYC).", "phonopy, phonon dispersion from given force constants (23 atoms): 2 s on 4 vCPUs (AMD EPYC).", "Together these used 1060 vCPU-hours."]}}